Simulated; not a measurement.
{"material": "amorphous SiO₂/largely crystalline HfO₂ with an oxide layer of 75% Tc and 25% Na", "family": "dipole layers between amorphous silica and largely crystalline hafnia", "design": {"dopant": "Na", "codopant": "Tc", "share": 75}, "added_cations_1e14_per_cm2": {"Na": 1.81, "Tc": 5.44}, "method": "Learned potentials made this structure. NEP89 quenched the two films, and PET-MAD relaxed them, and then, with every mass set to 25 u, melted the middle of the stack at 5000 K, held it at 3200 K for 4.5 ps, cooled it to 1400 K in 9 ps and then to 100 K, and relaxed it. r²SCAN at 500 eV (PAW, Γ point, dipole correction) then relaxed it for up to 12 steps, towards 0.12 eV/Å. Atoms tagged 0 stayed where the potentials put them, and those tagged 2 moved as one body. The undoped stacks' and crystalline oxides' values were calculated beforehand in the DFT code, with the same PAW files. A threshold shift is the vacuum step of a blank, which is the same stack with a layer of HfO₂, less this stack's. In trials with Tc alone, no chain of bonds joined the silica to the hafnia in 8 of 11 cells. The shift of such a cell is that of two separate faces with the oxide between them, and not of a bonded gate stack.", "check_against_measurements": "This method missed its check: for six elements, differences between mean shifts were 0.32 V off, where 0.25 was allowed and predicting no change gives 0.44. That supports a large change's direction, and not its size. The other quantities are unchecked. No measured shift was compared for Na. No measured shift was compared for Tc.", "limits": "There is no silicon channel, gate metal or fixed charge, and the layer was put at the interface by hand. The potentials have no explicit long-range electrostatics. PET-MAD's energies favour large dipoles more than r²SCAN's do, so it probably exaggerates differences between layers. The slab's free faces can set its gap. The melt's height is fixed by an assumed volume for each oxide, which the added thickness mostly repeats.", "note": "This is one small glass. Its step scatters from glass to glass by 0.6 to 1.2 V, depending on the layer, so only the mean of many is a prediction. A state's shares are as the DFT code divides it among the atoms, and another division would give other shares.", "zero_of_the_shifts": "The blank only adds HfO₂ to HfO₂, which should shift nothing, yet its vacuum step lies 0.26 ± 0.05 V from that of the stack with no layer, for an unknown cause. So the zero of these shifts is unsure by about that much, and those from the blank were mostly more negative than the measured ones.", "r2SCAN": {"vacuum_step_hafnia_less_silica_eV": -1.159, "slab_gap_eV": 0.678, "highest_filled_state_shares": {"O": 0.95, "Si": 0.0, "Hf": 0.05, "Tc": 0.0, "Na": 0.0}, "lowest_empty_state_shares": {"O": 0.47, "Si": 0.0, "Hf": 0.02, "Tc": 0.51, "Na": 0.0}, "threshold_shift_V": -0.192, "largest_force_left_eV_per_angstrom": 0.107, "dopants": {"Na": {"effective_coordination_number": 4.39, "oxygen_bond_angstrom": 2.382, "share_of_its_oxygens_on_Si": 0.0, "share_of_its_oxygens_on_Hf": 0.44}, "Tc": {"effective_coordination_number": 4.0, "oxygen_bond_angstrom": 1.726, "share_of_its_oxygens_on_Si": 0.0, "share_of_its_oxygens_on_Hf": 0.33}}, "Si_O_Si_bridges": 48, "oxygens_on_one_Si": 0, "O_O_bonds": 0}, "structure_from_the_learned_potentials": {"cell_angstrom": [10.5, 10.5, 31.0], "elements": "O O O O Si O O Si O Si O Si O O O O O Si Si O O Si Si Si O Si O O O Si O O O Si Si O O O Si O Si O O Si O Si O O Si O O O O O Si O O O O O O Si O Si Si O O O Si O O Si O O Hf O O O O O Hf O Hf Hf O O O Hf Hf O Hf Hf O O Hf Hf O O O O O O O O O Hf O O Hf Hf O O O O O O O Hf O O O Hf Hf Hf O Hf Hf O O O Hf O O O Hf O O O Hf O Hf O Hf O O O O Tc Na O Tc O Tc O O O O O O O O O O O O O O Tc Na O O Tc O Tc", "tags": "111010101100111010101010011111110101000001110000000000011001110011110001112212122212112122222111111122121221212212112121112111222212211221112122111111111111111111111111111111", "positions_angstrom": [[2.36, 5.816, 11.369], [7.694, 8.391, 9.483], [9.825, 2.497, 11.884], [5.884, 2.443, 5.42], [0.691, 1.768, 11.406], [0.564, 1.267, 5.335], [7.198, 1.782, 11.902], [8.22, 1.629, 8.22], [8.656, 6.022, 9.375], [3.617, 5.344, 10.438], [4.979, 0.571, 7.185], [3.121, 4.092, 7.603], [6.506, 9.681, 11.564], [0.443, 9.39, 9.627], [0.888, 8.035, 11.835], [8.508, 2.124, 5.18], [9.066, 9.328, 11.533], [9.2, 8.319, 5.797], [1.396, 8.285, 8.91], [8.0, 7.351, 5.191], [5.767, 0.946, 9.755], [5.835, 0.018, 8.438], [7.686, 8.604, 11.098], [1.862, 1.843, 8.697], [3.276, 1.653, 5.551], [4.294, 7.817, 8.992], [8.453, 2.141, 9.707], [3.14, 4.948, 8.954], [10.138, 5.739, 11.529], [0.956, 6.578, 11.098], [7.977, 4.296, 11.292], [0.891, 6.85, 9.489], [7.012, 6.582, 7.468], [8.594, 5.775, 10.989], [3.934, 6.487, 6.09], [2.911, 8.526, 9.441], [9.583, 1.3, 7.417], [5.411, 6.386, 5.395], [4.66, 1.943, 6.37], [0.157, 7.94, 5.148], [6.974, 6.236, 5.867], [0.718, 0.222, 11.892], [3.202, 1.898, 9.646], [8.357, 2.706, 11.215], [1.915, 0.639, 7.606], [9.534, 1.0, 5.813], [1.792, 3.168, 7.735], [2.84, 7.321, 5.23], [8.152, 7.243, 8.428], [7.395, 0.229, 8.032], [2.162, 9.77, 5.344], [4.149, 7.168, 7.531], [7.429, 4.682, 5.548], [3.195, 5.057, 6.315], [1.643, 8.293, 5.728], [4.615, 1.388, 11.906], [4.608, 6.642, 10.126], [9.048, 9.944, 5.546], [7.467, 2.858, 7.462], [7.74, 7.039, 11.645], [4.175, 3.955, 11.115], [6.041, 0.773, 11.339], [4.41, 3.12, 7.459], [1.981, 0.748, 5.96], [3.564, 2.417, 11.163], [0.665, 1.81, 9.771], [5.349, 9.027, 8.814], [2.098, 2.433, 11.913], [7.337, 3.072, 5.854], [9.196, 7.953, 7.4], [1.437, 8.235, 7.324], [0.156, 9.366, 11.244], [9.202, 0.816, 20.202], [0.438, 8.5, 22.159], [2.214, 0.408, 25.424], [0.462, 6.807, 25.848], [5.573, 1.364, 16.433], [2.217, 9.655, 23.84], [7.388, 0.524, 21.908], [5.715, 9.662, 23.836], [9.213, 0.41, 25.422], [5.714, 7.136, 24.037], [9.187, 9.852, 21.695], [5.714, 0.412, 25.421], [7.46, 5.802, 21.903], [5.734, 8.518, 20.182], [5.714, 1.886, 24.031], [7.511, 2.048, 20.57], [7.465, 8.249, 24.32], [7.465, 4.367, 25.793], [5.714, 5.662, 25.425], [0.466, 2.995, 24.322], [3.965, 4.366, 25.797], [0.522, 3.258, 22.103], [7.463, 7.205, 20.374], [0.36, 1.938, 20.545], [5.644, 6.036, 20.165], [3.946, 5.798, 21.999], [2.201, 0.987, 20.27], [9.847, 8.034, 15.846], [0.464, 4.365, 25.794], [9.215, 7.13, 24.028], [0.433, 0.488, 21.985], [7.467, 6.809, 25.847], [7.444, 8.477, 22.156], [7.465, 2.999, 24.32], [2.214, 7.128, 24.034], [9.158, 8.529, 20.211], [3.963, 8.247, 24.324], [9.216, 4.711, 21.694], [7.465, 9.617, 25.795], [0.463, 9.614, 25.791], [7.524, 3.278, 22.214], [2.214, 1.878, 24.033], [4.076, 0.498, 21.892], [3.992, 8.488, 22.168], [3.962, 6.808, 25.852], [5.708, 4.716, 21.722], [9.215, 1.881, 24.033], [2.391, 4.407, 17.312], [3.87, 3.264, 22.169], [2.208, 4.736, 21.707], [3.964, 2.998, 24.322], [3.947, 7.251, 20.479], [5.141, 5.908, 16.584], [2.215, 9.942, 21.708], [2.214, 5.658, 25.426], [5.714, 4.414, 23.838], [3.964, 1.558, 25.848], [3.966, 9.616, 25.797], [4.019, 2.023, 20.568], [7.463, 1.559, 25.846], [9.212, 9.658, 23.837], [0.507, 7.321, 18.333], [5.739, 9.795, 21.695], [9.215, 4.408, 23.836], [0.464, 1.556, 25.852], [0.463, 5.802, 21.964], [0.453, 7.276, 20.448], [2.326, 1.682, 16.687], [9.214, 5.661, 25.42], [7.431, 6.68, 15.358], [0.465, 8.244, 24.319], [2.216, 4.407, 23.841], [2.74, 0.303, 14.239], [2.213, 6.111, 20.197], [0.658, 2.116, 14.442], [2.325, 2.97, 18.129], [5.063, 3.607, 15.813], [1.7, 6.615, 15.837], [6.832, 5.977, 16.76], [4.288, 10.272, 18.094], [0.24, 6.862, 16.657], [5.759, 3.221, 20.38], [3.324, 3.029, 14.455], [7.355, 6.88, 18.18], [9.234, 6.045, 20.14], [0.626, 2.444, 18.453], [4.441, 8.634, 15.824], [9.841, 5.395, 16.67], [7.243, 4.295, 16.787], [3.791, 7.488, 18.287], [2.211, 8.618, 20.254], [6.935, 9.845, 17.586], [1.99, 9.212, 16.909], [4.014, 2.376, 18.453], [9.16, 3.314, 20.214], [2.247, 1.769, 14.889], [9.154, 3.582, 17.848], [7.32, 1.927, 18.359], [5.737, 0.758, 19.894], [6.092, 0.736, 17.926], [2.366, 3.467, 20.01], [3.599, 8.872, 17.255]]}, "structure_after_r2SCAN": {"cell_angstrom": [10.5, 10.5, 31.0], "elements": "O O O O Si O O Si O Si O Si O O O O O Si Si O O Si Si Si O Si O O O Si O O O Si Si O O O Si O Si O O Si O Si O O Si O O O O O Si O O O O O O Si O Si Si O O O Si O O Si O O Hf O O O O O Hf O Hf Hf O O O Hf Hf O Hf Hf O O Hf Hf O O O O O O O O O Hf O O Hf Hf O O O O O O O Hf O O O Hf Hf Hf O Hf Hf O O O Hf O O O Hf O O O Hf O Hf O Hf O O O O Tc Na O Tc O Tc O O O O O O O O O O O O O O Tc Na O O Tc O Tc", "tags": "111010101100111010101010011111110101000001110000000000011001110011110001112212122212112122222111111122121221212212112121112111222212211221112122111111111111111111111111111111", "positions_angstrom": [[2.375, 5.816, 11.364], [7.695, 8.388, 9.484], [9.843, 2.477, 11.9], [5.884, 2.443, 5.42], [0.716, 1.763, 11.411], [0.564, 1.267, 5.335], [7.213, 1.779, 11.888], [8.22, 1.629, 8.22], [8.666, 6.026, 9.375], [3.627, 5.341, 10.428], [4.979, 0.571, 7.185], [3.121, 4.092, 7.603], [6.523, 9.683, 11.556], [0.463, 9.399, 9.624], [0.904, 8.04, 11.829], [8.508, 2.124, 5.18], [9.085, 9.334, 11.515], [9.2, 8.319, 5.797], [1.408, 8.289, 8.909], [8.0, 7.351, 5.191], [5.771, 0.949, 9.755], [5.835, 0.018, 8.438], [7.704, 8.604, 11.096], [1.862, 1.843, 8.697], [3.276, 1.653, 5.551], [4.303, 7.813, 8.992], [8.474, 2.14, 9.705], [3.129, 4.947, 8.954], [10.157, 5.745, 11.524], [0.974, 6.582, 11.092], [8.009, 4.291, 11.292], [0.9, 6.855, 9.486], [7.012, 6.582, 7.468], [8.615, 5.775, 10.987], [3.934, 6.487, 6.09], [2.922, 8.52, 9.448], [9.583, 1.3, 7.417], [5.411, 6.386, 5.395], [4.66, 1.943, 6.37], [0.157, 7.94, 5.148], [6.974, 6.236, 5.867], [0.748, 0.219, 11.905], [3.206, 1.89, 9.64], [8.38, 2.7, 11.214], [1.915, 0.639, 7.606], [9.534, 1.0, 5.813], [1.792, 3.168, 7.735], [2.84, 7.321, 5.23], [8.152, 7.243, 8.428], [7.395, 0.229, 8.032], [2.162, 9.77, 5.344], [4.149, 7.168, 7.531], [7.429, 4.682, 5.548], [3.195, 5.057, 6.315], [1.643, 8.293, 5.728], [4.62, 1.38, 11.9], [4.625, 6.632, 10.114], [9.048, 9.944, 5.546], [7.467, 2.858, 7.462], [7.766, 7.039, 11.648], [4.187, 3.947, 11.096], [6.051, 0.77, 11.335], [4.41, 3.12, 7.459], [1.981, 0.748, 5.96], [3.576, 2.412, 11.15], [0.676, 1.81, 9.781], [5.354, 9.026, 8.811], [2.121, 2.437, 11.922], [7.337, 3.072, 5.854], [9.196, 7.953, 7.4], [1.437, 8.235, 7.324], [0.176, 9.371, 11.238], [9.355, 0.644, 20.81], [0.574, 8.356, 22.738], [2.347, 0.241, 26.015], [0.594, 6.639, 26.439], [5.798, 1.277, 17.045], [2.35, 9.487, 24.431], [7.499, 0.364, 22.468], [5.848, 9.495, 24.427], [9.346, 0.242, 26.013], [5.847, 6.968, 24.628], [9.321, 9.682, 22.291], [5.847, 0.244, 26.012], [7.598, 5.64, 22.483], [5.876, 8.358, 20.768], [5.847, 1.718, 24.622], [7.664, 1.89, 21.156], [7.598, 8.081, 24.911], [7.598, 4.199, 26.384], [5.847, 5.494, 26.016], [0.598, 2.827, 24.913], [4.098, 4.198, 26.388], [0.666, 3.101, 22.704], [7.596, 7.035, 20.963], [0.504, 1.765, 21.17], [5.776, 5.859, 20.754], [4.081, 5.641, 22.594], [2.327, 0.813, 20.834], [9.924, 8.26, 16.598], [0.597, 4.197, 26.384], [9.348, 6.963, 24.618], [0.576, 0.343, 22.598], [7.6, 6.641, 26.438], [7.581, 8.313, 22.742], [7.598, 2.831, 24.91], [2.347, 6.96, 24.625], [9.294, 8.345, 20.817], [4.096, 8.079, 24.915], [9.355, 4.552, 22.3], [7.597, 9.449, 26.386], [0.596, 9.447, 26.382], [7.651, 3.12, 22.787], [2.347, 1.71, 24.623], [4.237, 0.352, 22.415], [4.126, 8.335, 22.749], [4.095, 6.64, 26.443], [5.84, 4.544, 22.306], [9.348, 1.713, 24.623], [2.367, 4.508, 18.102], [3.986, 3.087, 22.724], [2.339, 4.589, 22.324], [4.096, 2.83, 24.913], [4.084, 7.083, 21.061], [5.272, 5.764, 17.201], [2.354, 9.775, 22.302], [2.347, 5.49, 26.016], [5.846, 4.246, 24.429], [4.096, 1.39, 26.439], [4.098, 9.448, 26.388], [4.137, 1.865, 21.118], [7.596, 1.392, 26.436], [9.345, 9.491, 24.428], [0.672, 7.227, 18.931], [5.881, 9.607, 22.303], [9.348, 4.24, 24.427], [0.597, 1.388, 26.442], [0.592, 5.659, 22.557], [0.588, 7.116, 21.031], [2.353, 1.98, 17.018], [9.347, 5.493, 26.01], [7.472, 6.747, 15.945], [0.598, 8.076, 24.91], [2.349, 4.239, 24.432], [2.646, 0.46, 14.621], [2.353, 5.922, 20.776], [0.955, 2.621, 14.617], [2.37, 2.954, 18.694], [5.422, 3.465, 16.313], [1.743, 6.776, 16.332], [6.961, 5.922, 17.311], [4.533, 10.174, 18.59], [0.32, 6.984, 17.224], [5.882, 3.046, 20.943], [3.718, 3.016, 14.774], [7.482, 6.747, 18.78], [9.374, 5.838, 20.686], [0.727, 2.402, 19.011], [4.405, 8.497, 16.351], [9.883, 5.544, 17.13], [7.469, 4.266, 17.272], [3.904, 7.424, 18.878], [2.344, 8.445, 20.862], [7.243, 9.743, 18.14], [2.103, 9.271, 17.631], [4.021, 2.379, 18.954], [9.324, 3.141, 20.831], [2.405, 2.011, 15.198], [9.302, 4.003, 18.713], [7.581, 1.826, 18.942], [5.896, 0.621, 20.377], [6.383, 0.617, 18.502], [2.44, 3.299, 20.6], [3.705, 8.806, 17.838]]}, "run_times": ["melt and quench of 2 cells with the learned potential PET-MAD, 64 runs (174 atoms): 2,402 to 5,936 s each on 4 vCPUs (AMD EPYC, Intel Xeon).", "r²SCAN relaxation, 128 runs (174 atoms): 200 to 1,229 s each on 16 vCPUs (AMD EPYC, Intel Xeon).", "HSE06 single point, 3 runs (174 atoms): 1,116 to 1,695 s each on 16 vCPUs (Intel Xeon)."]}